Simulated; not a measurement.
{"formula": "KNa2NiO2", "space_group": "I4/mmm", "property": "relaxed structure and formation energy", "method": {"name": "r²SCAN", "program": "dft", "known_error": "On oxides and halides in our tests, it missed measured formation enthalpies by 0.07 eV per atom and volumes by 1% on average. Its competing phases and elements may have used any of our builds. Put on one zero, their energies agreed within 0.13 meV per atom in nine of ten, but about one magnetic run in fifty ended in another state."}, "notes": ["A learned potential took the relaxation's first steps, and DFT finished it. No distortion of lower symmetry was looked for, except any that an order of spins or orbitals brings, so the crystal may be unstable against one.", "The hull is built from a list of measured and predicted phases of these elements, in the same method. Most of those were relaxed by a learned potential and then loosely by DFT, which in a few left the potential's cell as it was.", "In our tests the cohesive energies of 22 transition metals missed by 0.4 eV per atom on average, and a compound carries its elements' errors in proportion.", "Its gap is called direct or indirect in the zone of the magnetic cell, which is twice as large as the crystal's primitive cell and folds its bands.", "r²SCAN can choose the wrong magnetic order, or give one to a crystal that really has none."], "caution": "Some of these results are doubtful; see the notes after them.", "structure": {"cell": {"a": 4.621, "c": 9.083}, "sites": [["K", "2a", 0, 0, 0], ["Na", "4d", 0, 0.5, 0.25], ["Ni", "2b", 0, 0, 0.5], ["O", "4e", 0, 0, 0.3069]], "relaxed_in": "r²SCAN", "before_relaxation": {"source": "a calculated one from the Materials Cloud three-dimensional crystals database, as copied in the data set Massive Atomic Diversity", "space_group": "I4/mmm", "cell": {"a": 4.643, "c": 8.992}, "sites": [["K", "2a", 0, 0, 0], ["Na", "4d", 0, 0.5, 0.25], ["Ni", "2b", 0, 0, 0.5], ["O", "4e", 0, 0, 0.3058]]}}, "values": {"formation_energy_eV_per_atom": -1.216, "energy_above_hull_meV_per_atom": 18, "cohesive_energy_eV_per_atom": 3.44, "band_gap_eV": 0.8, "gap_is_direct": false, "least_direct_gap_eV": 0.9, "density_g_per_cm3": 3.01, "volume_Å3_per_atom": 16.17, "magnetic_order": "antiferromagnetic", "kind_of_order_is_decided_in_this_method": false, "net_moment_μB_per_formula_unit": 0.0, "dimensions_of_bonding": 3, "is_polar": false, "nearest_neighbours_Å": {"Ni–O": 1.75, "Na–O": 2.37, "K–O": 2.79}, "neighbours": {"K": "2 O at 2.79 Å (180° apart) [8 more O at 3.71 Å]", "Na": "4 O at 2.37 Å [NaO₄, with angles of 93 and 155°]", "Ni": "2 O at 1.75 Å (180° apart)", "O": "1 Ni at 1.75 Å, 4 Na at 2.37 Å and 1 K at 2.79 Å [ONiNa₄K octahedron, angles 77 to 103°]"}, "shortest_distances_of_other_pairs_Å": {"K–Na": 3.24, "Na–Ni": 3.24, "K–Ni": 3.27, "Na–Na": 3.27}, "lowest_mixture_of_other_formulas": [{"formula": "Na2O", "space_group": "Fm-3m", "share_of_atoms": 0.5, "formation_energy_eV_per_atom": -1.356, "structure_is_from": "the Materials Project"}, {"formula": "K2NiO2", "space_group": "I4/mmm", "share_of_atoms": 0.417, "formation_energy_eV_per_atom": -1.336, "structure_is_from": "the Materials Project"}, {"formula": "Ni", "share_of_atoms": 0.083}], "energy_above_that_mixture_meV_per_atom": 18}, "notes_on_the_results": {"notes": ["Through its 4 O, Na shares edges with 4 Na, and corners with 4 Na (Na–O–Na 155°). That count leaves out K and Ni.", "The formation energy is relative to bcc K, bcc Na, ferromagnetic fcc Ni and O₂ molecules.", "Another structure of this formula, one from the Materials Project in space group Cmce, lies 6 meV per atom above the crystal.", "The magnetic order is undecided, since the lowest states are too close to rank with confidence.", "The gap depends on the order: in r²SCAN and on the same k-points, another state, with a net moment of 1.0 μB per formula unit, has a gap that is 0.10 eV narrower.", "In its magnetic order, a distortion shifts atoms by up to 0.03 Å, which is averaged out in the structure that is given.", "Without a U, the gap in r²SCAN of a compound with moments on an open d shell can be several times too narrow."]}, "run_times": {"relaxation_and_ground_state": ["r²SCAN single point, 7 runs (spin-polarised): from 10 s (12 atoms, 196 k-points, light settings) to 32 s (6 atoms, 972 k-points) on 4 vCPUs (AMD EPYC), summing to 1.8 min.", "r²SCAN relaxation (6 atoms, 400 k-points, spin-polarised, 5 steps): 30 s on 16 vCPUs (AMD EPYC).", "r²SCAN single point, 2 runs (light settings): 6 s (6 atoms, 400 k-points) and 16 s (12 atoms, 216 k-points, spin-polarised) on 4 vCPUs (AMD EPYC).", "r²SCAN single point, 5 runs (12 atoms, 256 k-points, spin-polarised): from 8 s (light settings) to 13 s on 16 vCPUs (AMD EPYC), summing to 53 s.", "r²SCAN relaxation, 2 runs (12 atoms, spin-polarised, 5 steps): 11 s (120 k-points) and 11 s (128 k-points) on 16 vCPUs (AMD EPYC).", "r²SCAN single point with band energies, 2 runs (12 atoms, 256 k-points, spin-polarised): 15 s (bands at 32 k-points) and 17 s (bands at 183 k-points) on 16 vCPUs (AMD EPYC).", "Together these used 45 vCPU-minutes."]}}